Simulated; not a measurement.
{"property": "XPS core-level shifts at a defect", "host": "monoclinic ZrO₂", "formula": "ZrO2", "space_group": "P2_1/c", "defect": "Cl on a site of O next to Sr on a site of Zr", "symbol": "Cl_O–Sr_Zr(-1)", "charge": -1, "series": ["Core-level shifts of Cl in monoclinic ZrO₂", "Core-level shifts of Sr in monoclinic ZrO₂", "Core-level shifts of the host's atoms around a guest on a site of O next to Sr on a site of Zr in monoclinic ZrO₂"], "method": "Every value is calculated by DFT, and not measured, in the plane-wave PAW program VASP 6.6.1. The cell has 144 sites, on a lattice from r²SCAN in our DFT code, with one mean-value k-point, a cutoff of 410 eV and the PAW files Cl_GW, O, Sr_sv and Zr_sv. The start is the lowest state of this charge in an earlier search of many sites, shapes and spins, in r²SCAN and HSE06. Its relaxation is in the meta-GGA r²SCAN, as a closed shell. That state's bonds, charges and core levels are used to choose at most three atoms, within 5.5 Å of the defect. On that structure, r²SCAN, the screened hybrid HSE06 and the GGA PBEsol give each one's binding energy as the difference of two total energies (ΔSCF), without and with a whole core hole. Its electron leaves the cell, the valence electrons relax, and the atoms and the other core electrons are held. The hole has no spin, and there is no spin–orbit coupling. Such an energy holds a constant of the PAW file, so only its shift is given, from a reference in the same supercell. Our own code aligns each cell with the perfect one by its far atoms' core levels, and takes out the potential of a charged defect's images, as Kumagai and Oba's point charges (Phys. Rev. B 89, 195205) in the crystal's calculated static permittivity. Bader charges are from critic2, with the smooth valence density summed in the whole density's basins, so they can differ from all-electron ones. The warm-ups start from neutral atoms' density, which in a charged cell draws a harmless warning from VASP's mixer (BRMIX).", "definitions": "A positive shift is to a higher binding energy. It's that between two peaks of one sample, with one Fermi level, in the limit of few defects. A defect that moves the Fermi level also moves all the peaks together, which isn't counted. A charged defect's own potential is counted, with no screening by free carriers or by a nearby defect of the other sign. The initial-state part is from the Kohn–Sham core level in the ground state, and the screening part is the rest, which is negative where the electrons screen the hole better than at the reference. The final state is the one that an SCF with a closed shell reached, and there are no satellites, widths or intensities. Few atoms lie beside a dilute defect, so a shift doesn't show that its peak could be seen. A small v is a vacancy.", "lab_check": "This method missed its lab check, whose mark was a mean miss of 25%. On 36 shifts of a host's atom with one or two known bonds changed, r²SCAN's mean miss was 0.63 eV, or 56% of the measured shifts' mean size (59% in HSE06 and 52% in PBEsol). Of the 34 that were measured at 0.3 eV or more, it gave 33 the right sign and 1 almost no shift, but it gave the smaller shift of Si–H in silicon the wrong sign. All are lines of O, C, Si, Ge or As, so no metal's line was checked, and none was measured at a lone defect in a bulk crystal. They are of the same bond at a surface, at an interface or in a film, where its strain, screening and charge differ. Our shift was too large in 13 of the 14 where our defect was charged (mostly O–H), and too small in 15 of the 22 where it was neutral. On 6 shifts between two forms of a guest, mostly in heavily doped or implanted samples, r²SCAN's mean miss was 2.55 eV (89%), with every sign right. Most of that miss is from two shifts in SiO₂ between forms of opposite charge, which it made about 2.5 times too large.", "known_error": "In our tests in r²SCAN, a cell about twice as large moved 35 shifts at 16 charged defects by a mean 0.02 eV (1.5% of their mean size) and at most 0.08, and 12 shifts at 6 neutral ones by a mean 0.04 eV (6%) and at most 0.15, at a deep defect in silicon. A cutoff of 600 eV with harder PAW files for the light elements moved 20 shifts by a mean 0.01 eV (0.7%). Like atoms' core levels in the perfect cells differ by up to 0.04 eV, and mostly by under 0.01, so a shift of under 0.1 eV means little. Searching 61 defects again, with three times the random moves, found a lower state at 7 of their 183 stable charges (4%).", "notes": ["A list of an atom's neighbours stops at twelve or fourteen, and may skip mere contacts, so more atoms can lie within its range of lengths."], "lines": [{"line": "Cl 2p", "atom": "Cl1", "which": "the defect's own Cl", "neighbours_in_r²SCAN": "4 Zr at 2.45 to 3.27 Å, 9 O at 2.60 to 3.02 Å and 1 Sr at 2.75 Å", "Bader_charge_in_r²SCAN_e": -0.71, "against": "the line of Cl_O(+1) in the same crystal", "shift_eV": {"r²SCAN": -0.56, "HSE06": -0.6, "PBEsol": -0.55}, "agreement_between_methods": "The three methods agree on the sign. They span 0.05 eV, or 9% of their mean size.", "parts_in_r²SCAN_eV": {"initial_state": -0.61, "screening": 0.05}, "alignment_and_images_included_in_r²SCAN_eV": -0.36, "reference_sites_in_r²SCAN": [{"neighbours": "5 Zr at 2.43 to 3.29 Å and 9 O at 2.64 to 3.04 Å", "Bader_charge_e": -0.68}]}, {"line": "Sr 3d", "atom": "Sr2", "which": "the defect's own Sr", "neighbours_in_r²SCAN": "6 O at 2.29 to 2.51 Å and 1 Cl at 2.75 Å", "Bader_charge_in_r²SCAN_e": 1.58, "against": "the line of Sr_Zr(-2) in the same crystal", "shift_eV": {"r²SCAN": 0.51, "HSE06": 0.53, "PBEsol": 0.47}, "agreement_between_methods": "The three methods agree on the sign. They span 0.06 eV, or 12% of their mean size.", "parts_in_r²SCAN_eV": {"initial_state": 0.52, "screening": -0.01}, "alignment_and_images_included_in_r²SCAN_eV": 0.23, "reference_sites_in_r²SCAN": [{"neighbours": "7 O at 2.28 to 2.47 Å", "Bader_charge_e": 1.58}]}, {"line": "Zr 3d", "atom": "Zr9", "which": "the Zr whose bonds the defect changes most, or one of several such, which is on or near a site of its own, 2.5 Å from the nearest part of the defect", "neighbours_in_r²SCAN": "6 O at 2.04 to 2.22 Å and 1 Cl at 2.48 Å", "Bader_charge_in_r²SCAN_e": 2.58, "against": "the line of Zr in the perfect crystal", "shift_eV": {"r²SCAN": -0.24, "HSE06": -0.24, "PBEsol": -0.25}, "agreement_between_methods": "The three methods agree on the sign. They span 0.01 eV, or 4% of their mean size.", "parts_in_r²SCAN_eV": {"initial_state": -0.18, "screening": -0.06}, "alignment_and_images_included_in_r²SCAN_eV": -0.14, "reference_sites_in_r²SCAN": [{"neighbours": "7 O at 2.05 to 2.27 Å", "Bader_charge_e": 2.66}]}], "structure_in_r²SCAN": {"shape": "One Cl lies 0.83 Å from a 3-fold site of O, with 3 Zr at 2.45 to 3.01 Å, 8 O at 2.60 to 3.01 Å and 1 Sr at 2.75 Å. One Sr lies on a 7-fold site of Zr, with 6 O at 2.29 to 2.51 Å and 1 Cl at 2.75 Å. Those two atoms are 2.75 Å apart. The site of O that holds Cl is of kind 2 of 2, which has 3 Zr at 2.05 to 2.16 Å in the perfect crystal.", "largest_force_eV_per_Å": 0.03, "triplet_above_the_closed_shell_at_this_structure_and_k_point_eV": 4.22, "nearest_and_most_shifted_atoms": {"columns": "atom, x, y and z (Å from the defect's middle), Bader charge (e), and initial-state shift (eV; Cl 2p, O 1s, Sr 3d and Zr 3d) from its own site in the perfect crystal, or for one of the defect's own atoms from its reference", "rows": ["Cl1 -0.248 0.185 -1.340 -0.71 -0.61", "Sr2 0.248 -0.184 1.340 +1.58 +0.52", "O3 -0.930 1.668 1.982 -1.29 -0.71", "O4 1.081 -1.727 2.841 -1.35 -0.53", "O5 -1.760 -1.215 0.856 -1.29 -0.55", "Zr6 0.920 2.330 -1.460 +2.59 -0.07", "O7 1.514 -1.786 -0.009 -1.34 -0.46", "O8 1.522 1.062 3.020 -1.35 -0.61", "Zr9 -2.542 -0.677 -0.953 +2.58 -0.18", "O10 1.952 1.210 0.128 -1.35 -0.52", "O11 -1.205 -2.222 -1.596 -1.29 -0.25", "O12 0.144 1.711 -3.535 -1.30 -0.29", "O13 -2.906 0.925 -2.367 -1.36 -0.09", "O14 2.361 1.012 -2.437 -1.35 -0.20", "O15 1.807 -1.543 -2.608 -1.35 -0.24", "Zr16 1.143 -0.035 -4.002 +2.65 -0.10", "Zr17 -2.647 2.548 1.711 +2.63 -0.38", "O18 3.386 -1.974 3.600 -1.30 -0.34"]}, "references": {"Cl_O(+1)": "One Cl lies 0.68 Å from a 3-fold site of O, with 3 Zr at 2.43 to 2.63 Å and 9 O at 2.64 to 3.04 Å. The site of O that holds Cl is of kind 2 of 2, which has 3 Zr at 2.05 to 2.16 Å in the perfect crystal.", "Sr_Zr(-2)": "One Sr lies on a 7-fold site of Zr, with 7 O at 2.28 to 2.47 Å."}, "primitive_cell_Å": ["5.1534 0.0000 -0.0098", "0.0000 5.2249 0.0000", "-0.8617 0.0000 5.2606"], "supercell_matrix": [[-1, -2, -1], [1, -2, 1], [-2, 1, 1]], "nearest_image_Å": 12.5}, "run_times": ["r²SCAN relaxation in VASP, with core levels and a triplet's single point, 3 runs (144 atoms): 1,356 to 2,804 s each on 16 vCPUs (AMD EPYC, Intel Xeon).", "r²SCAN relaxation of the perfect cell in VASP, with core levels and Bader charges (144 atoms): 405 s on 16 vCPUs (AMD EPYC).", "r²SCAN single point in VASP, and its Bader charges in critic2, 4 runs (144 atoms): 268 to 341 s each on 16 vCPUs (AMD EPYC, Intel Xeon).", "r²SCAN single points without a core hole and with each, in VASP, from a semilocal warm-up, 5 runs (144 atoms): 319 to 993 s each on 16 vCPUs (AMD EPYC, Intel Xeon).", "HSE06 single point without a core hole, in VASP, from a semilocal warm-up, 4 runs (144 atoms): 642 to 1,351 s each on 16 vCPUs (AMD EPYC, Intel Xeon).", "HSE06 single point with a core hole, in VASP, from a semilocal warm-up, 8 runs (144 atoms): 907 to 2,072 s each on 16 vCPUs (AMD EPYC, Intel Xeon).", "PBEsol single points without a core hole and with each, in VASP, from a semilocal warm-up, 5 runs (144 atoms): 167 to 906 s each on 16 vCPUs (AMD EPYC).", "PBEsol single point without a core hole, in VASP, from a semilocal warm-up (144 atoms): 140 s on 16 vCPUs (AMD EPYC)."]}